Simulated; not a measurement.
{"formula": "Co5Ni4Pt4", "space_group": "I4/m", "property": "magnetocrystalline anisotropy and orbital moments", "method": {"name": "r²SCAN with spin–orbit coupling, in the projected form, by second variation, summed by tetrahedra, without the spins' canting", "program": "dft", "known_error": "On 20 ferromagnetic metals in our tests, given their measured structures and orders, it had the measured easy direction for 16 and the anisotropy constant within a factor of two for 10, but another order can reverse its sign. r²SCAN has no unique form for spins that can tilt. On 60 random magnets with small cells, in the DFT code but with smearing, older PAW data and coarser k-meshes, the spin–orbit part in its multicollinear form, which we trust less, differed from the projected form's by a median of 21%, and had the other sign for 6."}, "notes": ["The anisotropy field is 2K/M, the magnetic hardness is √(K/μ₀M²), and the bound on the energy product is for a coercivity as large as that field.", "With so heavy an element, second variation can be a third off a self-consistent result.", "The anisotropy is for 0 K, and includes the dipolar energy. We haven't tested the orbital moments against measurements.", "An element's sites are numbered as they come in the structure.", "The remaining notes are on the crystal's structure and ground state.", "r²SCAN puts the magnetic metals Cr, Fe and Co too low in energy beside many of their compounds, so one that has been made can seem unstable, most of all where that element is among its competing phases.", "r²SCAN can give a metal moments that are too large, or that the real one lacks, and can choose the wrong order."], "values": {"anisotropy_constant_MJ_per_m3": 1.95, "anisotropy_energy_meV_per_magnetic_atom": 0.22, "easy_axis": "c", "direction_is_clear_of_the_k_point_error": true, "anisotropy_field_T": 4.7, "magnetic_hardness_parameter": 1.5, "bound_on_the_energy_product_kJ_per_m3": 216, "spin_magnetisation_T": 1.04, "orbital_moments_μB": {"spins along c": {"Co1": 0.034, "Co2": 0.085, "Ni": 0.039, "Pt": 0.098}, "spins along a": {"Co1": 0.066, "Co2": 0.068, "Ni": 0.045, "Pt": 0.093}}}, "structure": {"cell": {"a": 9.274, "c": 3.716}, "sites": [["Co", "2a", 0, 0, 0], ["Co", "8h", 0.3166, 0.4621, 0], ["Ni", "8h", 0.076, 0.6083, 0], ["Pt", "8h", 0.1458, 0.2331, 0]], "relaxed_in": "r²SCAN", "starting_structure": "a calculated one from the Alexandria database"}, "ground_state": {"method": "r²SCAN", "program": "dft", "energy_above_hull_meV_per_atom": 36, "magnetic_order": "ferromagnetic"}, "notes_on_the_results": {"notes": ["Spin–orbit coupling is added to the collinear state by second variation. In r²SCAN the spin moments within atomic spheres are Co1 2.03, Co2 2.11, Ni 0.87, Pt 0.34 μB. The magnetic atoms are taken to be those of Co1, Co2 and Ni.", "The easy axis is c. Spins at right angles to it, along a, cost 0.216 meV per magnetic atom more, so K = 1.95 MJ/m³, to within about 0.14 from the k-points and how they are summed.", "In meV per magnetic atom, the energy along a less that along c is made of +0.245 from spin–orbit coupling in second variation with smearing, −0.031 from removing the smearing and +0.002 from the dipolar fields between the atoms (without a sample's shape). Half the change in each element's spin–orbit energy is Co −0.025, Ni +0.024, Pt +0.225. That splits what two elements cause together equally between them, and would add up to the first part if second order were exact.", "Orbital moments are means over a site's atoms, projected on orthogonalised (Löwdin) atomic orbitals, in second variation, and positive where parallel to the atom's spin.", "The dipolar part is summed over the spin density of the run without spin–orbit coupling. It leaves out each atom's field on itself, taking an atom to be all the points that lie nearest to it.", "In its projected form, r²SCAN sees the spin density only along the direction that is being tested, so a tilt of the spins away from that direction has no exchange field. Symmetry lets the spins cant when they lie along some of these directions. The projected form leaves out the energy of that canting, which can exceed the whole anisotropy, and reverse its sign.", "The finest k-mesh has 10,125 points. The directions' energies are summed on it by tetrahedra, which have no smearing but converge more slowly with the k-mesh. The density, the spin and orbital moments and the elements' shares have a Gaussian smearing of 0.1 eV. The PAW data and the cutoff, of 627 eV, are the defaults of the DFT code."]}, "run_times": {"this_property": ["r²SCAN single point (13 atoms, 375 k-points, spin-polarised): 1.8 min on 8 vCPUs (Intel Xeon).", "NumPy and SciPy, dipolar sum over the spin density: 13 s on 8 vCPUs (Intel Xeon).", "r²SCAN single point with force-theorem magnetic anisotropy, continued from the converged state, 2 runs (13 atoms, 375 k-points, spin-polarised): 13 min (3,000-point k-mesh for the non-self-consistent bands) and 32 min (10,125-point k-mesh for the non-self-consistent bands) on 8 vCPUs (Intel Xeon).", "Together these used 6.2 vCPU-hours."]}}